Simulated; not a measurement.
{"property": "XPS core-level shifts at a defect", "host": "crystalline InGaZnO₄, with Ga and Zn ordered in rows", "formula": "InGaZnO4", "space_group": "P2/m", "defect": "N on a site of O next to Si on a site of Ga", "symbol": "N_O–Si_Ga(+2)", "charge": 2, "series": ["Core-level shifts of N in crystalline InGaZnO₄, with Ga and Zn ordered in rows", "Core-level shifts of Si in crystalline InGaZnO₄, with Ga and Zn ordered in rows", "Core-level shifts of the host's atoms around a guest on a site of O next to Si on a site of Ga in crystalline InGaZnO₄, with Ga and Zn ordered in rows"], "method": "Every value is calculated by DFT, and not measured, in the plane-wave PAW program VASP 6.6.1. The cell has 168 sites, on a lattice from r²SCAN in our DFT code, with one mean-value k-point, a cutoff of 410 eV, a finer grid for the density than usual and the PAW files Ga_d_GW, In_d, N, O, Si_GW and Zn. The start is the lowest state of this charge in an earlier search of many sites, shapes and spins, in r²SCAN and HSE06. Its relaxation is in the meta-GGA r²SCAN, as a closed shell. That state's bonds, charges and core levels are used to choose at most three atoms, within 5.5 Å of the defect. On that structure, r²SCAN, the screened hybrid HSE06 and the GGA PBEsol give each one's binding energy as the difference of two total energies (ΔSCF), without and with a whole core hole. Its electron leaves the cell, the valence electrons relax, and the atoms and the other core electrons are held. The hole has no spin, and there is no spin–orbit coupling. Such an energy holds a constant of the PAW file, so only its shift is given, from a reference in the same supercell. Our own code aligns each cell with the perfect one by its far atoms' core levels, and takes out the potential of a charged defect's images, as Kumagai and Oba's point charges (Phys. Rev. B 89, 195205) in the crystal's calculated static permittivity. Bader charges are from critic2, with the smooth valence density summed in the whole density's basins, so they can differ from all-electron ones. The warm-ups start from neutral atoms' density, which in a charged cell draws a harmless warning from VASP's mixer (BRMIX).", "definitions": "A positive shift is to a higher binding energy. It's that between two peaks of one sample, with one Fermi level, in the limit of few defects. A defect that moves the Fermi level also moves all the peaks together, which isn't counted. A charged defect's own potential is counted, with no screening by free carriers or by a nearby defect of the other sign. The initial-state part is from the Kohn–Sham core level in the ground state, and the screening part is the rest, which is negative where the electrons screen the hole better than at the reference. The final state is the one that an SCF with a closed shell reached, and there are no satellites, widths or intensities. Few atoms lie beside a dilute defect, so a shift doesn't show that its peak could be seen. A small v is a vacancy.", "lab_check": "This method missed its lab check, whose mark was a mean miss of 25%. On 36 shifts of a host's atom with one or two known bonds changed, r²SCAN's mean miss was 0.63 eV, or 56% of the measured shifts' mean size (59% in HSE06 and 52% in PBEsol). Of the 34 that were measured at 0.3 eV or more, it gave 33 the right sign and 1 almost no shift, but it gave the smaller shift of Si–H in silicon the wrong sign. All are lines of O, C, Si, Ge or As, so no metal's line was checked, and none was measured at a lone defect in a bulk crystal. They are of the same bond at a surface, at an interface or in a film, where its strain, screening and charge differ. Our shift was too large in 13 of the 14 where our defect was charged (mostly O–H), and too small in 15 of the 22 where it was neutral. On 6 shifts between two forms of a guest, mostly in heavily doped or implanted samples, r²SCAN's mean miss was 2.55 eV (89%), with every sign right. Most of that miss is from two shifts in SiO₂ between forms of opposite charge, which it made about 2.5 times too large.", "known_error": "In our tests in r²SCAN, a cell about twice as large moved 35 shifts at 16 charged defects by a mean 0.02 eV (1.5% of their mean size) and at most 0.08, and 12 shifts at 6 neutral ones by a mean 0.04 eV (6%) and at most 0.15, at a deep defect in silicon. A cutoff of 600 eV with harder PAW files for the light elements moved 20 shifts by a mean 0.01 eV (0.7%). Like atoms' core levels in the perfect cells differ by up to 0.04 eV, and mostly by under 0.01, so a shift of under 0.1 eV means little. Searching 61 defects again, with three times the random moves, found a lower state at 7 of their 183 stable charges (4%).", "notes": ["In our tests on a few gas molecules, the frozen core of this PAW file for Si made Si 2p shifts about 10% larger than all-electron ΔSCF's in PySCF with bonds to F or Cl, and about 20% with bonds to O."], "lines": [{"line": "N 1s", "atom": "N1", "which": "the defect's own N", "neighbours_in_r²SCAN": "1 O at 1.59 Å, 1 Si at 1.74 Å, 1 Ga at 2.01 Å and 1 Zn at 2.06 Å", "Bader_charge_in_r²SCAN_e": -1.15, "against": "the line of N_O(-1) in the same crystal", "note": "With the hole the lowest empty level lies only 0.13 eV in PBEsol above the highest filled one, at this k-point. So some charge may have fallen towards that hole, or another final state may lie close by, and this shift is less sure.", "shift_eV": {"r²SCAN": 3.99, "HSE06": 4.16, "PBEsol": 3.71}, "agreement_between_methods": "The three methods agree on the sign. They span 0.45 eV, or 11% of their mean size.", "parts_in_r²SCAN_eV": {"initial_state": 3.62, "screening": 0.37}, "alignment_and_images_included_in_r²SCAN_eV": 0.82, "reference_sites_in_r²SCAN": [{"neighbours": "2 Ga at 1.87 Å and 2 Zn at 1.93 to 2.07 Å", "Bader_charge_e": -1.57}]}, {"line": "Si 2p", "atom": "Si2", "which": "the defect's own Si", "neighbours_in_r²SCAN": "4 O at 1.64 to 1.82 Å and 1 N at 1.74 Å", "Bader_charge_in_r²SCAN_e": 3.2, "against": "the line of Si_Ga(+1) in the same crystal", "shift_eV": {"r²SCAN": 0.24, "HSE06": 0.26, "PBEsol": 0.22}, "agreement_between_methods": "The three methods agree on the sign. They span 0.04 eV, or 17% of their mean size.", "parts_in_r²SCAN_eV": {"initial_state": 0.37, "screening": -0.13}, "alignment_and_images_included_in_r²SCAN_eV": 0.26, "reference_sites_in_r²SCAN": [{"neighbours": "4 O at 1.64 to 1.67 Å", "Bader_charge_e": 3.2}]}, {"line": "O 1s", "atom": "O3", "which": "the O whose bonds the defect changes most, or one of several such, which is on or near a site of its own, 1.6 Å from the nearest part of the defect", "neighbours_in_r²SCAN": "1 N at 1.59 Å, 1 Si at 1.82 Å and 1 In at 2.24 Å", "Bader_charge_in_r²SCAN_e": -1.0, "against": "the line of O on the same kind of site in the perfect crystal", "shift_eV": {"r²SCAN": 2.0, "HSE06": 2.09, "PBEsol": 1.91}, "shift_from_the_mean_line_of_all_its_sites_eV": {"r²SCAN": 1.9, "HSE06": 1.99, "PBEsol": 1.79}, "agreement_between_methods": "The three methods agree on the sign. They span 0.18 eV, or 9% of their mean size.", "parts_in_r²SCAN_eV": {"initial_state": 1.85, "screening": 0.15}, "alignment_and_images_included_in_r²SCAN_eV": 0.54, "reference_sites_in_r²SCAN": [{"share": 0.25, "neighbours": "2 Ga at 1.88 to 2.15 Å and 2 Zn at 1.97 to 1.98 Å", "Bader_charge_e": -1.3, "shift_from_the_mean_eV": 0.07}, {"share": 0.25, "neighbours": "2 Ga at 1.89 to 1.90 Å and 2 Zn at 1.99 to 2.34 Å", "Bader_charge_e": -1.3, "shift_from_the_mean_eV": 0.27}, {"share": 0.25, "neighbours": "1 Zn at 1.98 Å and 3 In at 2.15 to 2.17 Å", "Bader_charge_e": -1.28, "shift_from_the_mean_eV": -0.24}, {"is_this_atom's": true, "share": 0.25, "neighbours": "1 Ga at 1.94 Å and 3 In at 2.21 to 2.23 Å", "Bader_charge_e": -1.3, "shift_from_the_mean_eV": -0.1}]}], "structure_in_r²SCAN": {"shape": "One N lies 0.38 Å from a 4-fold site of O, with 1 O at 1.59 Å, 1 Si at 1.74 Å, 1 Ga at 2.01 Å and 1 Zn at 2.06 Å. One Si lies 0.30 Å from a 5-fold site of Ga, with 4 O at 1.64 to 1.82 Å and 1 N at 1.74 Å. Those two atoms are 1.74 Å apart. The site of O that holds N is of kind 2 of 4, which has 2 Ga at 1.90 Å and 2 Zn at 1.99 to 2.34 Å in the perfect crystal.", "largest_force_eV_per_Å": 0.04, "triplet_above_the_closed_shell_at_this_structure_and_k_point_eV": 2.49, "nearest_and_most_shifted_atoms": {"columns": "atom, x, y and z (Å from the defect's middle), Bader charge (e), and initial-state shift (eV; Ga 2p, In 3d, N 1s, O 1s, Si 2p and Zn 2p) from its own site in the perfect crystal, or for one of the defect's own atoms from its reference", "rows": ["N1 0.000 0.853 -0.183 -1.15 +3.62", "Si2 0.000 -0.853 0.183 +3.20 +0.37", "O3 0.030 -0.085 -1.472 -1.00 +1.85", "O4 -1.410 -1.679 0.041 -1.50 +0.79", "O5 1.428 -1.698 0.049 -1.49 +0.98", "O6 -0.028 -0.788 1.954 -1.44 +1.67", "Ga7 -1.630 2.038 -0.182 +1.89 +0.59", "Zn8 1.667 2.070 -0.210 +1.31 +0.70", "Zn9 0.079 1.162 2.595 +1.31 +1.10", "O10 -1.647 2.136 -2.107 -1.29 +0.43", "O11 -1.552 1.990 1.963 -1.29 +0.81", "O12 1.678 2.153 -2.191 -1.27 +0.40", "Ga13 -1.625 -1.739 2.502 +1.91 +0.98", "Zn14 1.734 -1.722 2.550 +1.32 +0.96", "In15 0.031 1.252 -3.263 +1.95 +0.56", "O16 1.721 2.112 2.156 -1.29 +0.67", "In17 1.781 -1.742 -3.278 +1.90 +0.93", "O18 0.027 -2.563 -4.096 -1.26 +0.99"]}, "references": {"N_O(-1)": "One N lies on a 4-fold site of O, with 2 Ga at 1.87 Å and 2 Zn at 1.93 to 2.07 Å. The site of O that holds N is of kind 2 of 4, which has 2 Ga at 1.90 Å and 2 Zn at 1.99 to 2.34 Å in the perfect crystal.", "Si_Ga(+1)": "One Si lies 0.30 Å from a 5-fold site of Ga, with 4 O at 1.64 to 1.67 Å."}, "primitive_cell_Å": ["6.6346 0.0248 0.0275", "-1.6479 2.8543 0.0000", "1.6985 0.9806 8.6074"], "supercell_matrix": [[-2, -3, 1], [0, 3, -1], [-1, -3, -1]], "nearest_image_Å": 13.2}, "run_times": ["r²SCAN relaxation in VASP, with core levels and a triplet's single point, 3 runs (168 atoms): 1,553 to 3,899 s each on 16 vCPUs (AMD EPYC, Intel Xeon).", "r²SCAN relaxation of the perfect cell in VASP, with core levels (168 atoms): 1,183 s on 16 vCPUs (AMD EPYC).", "r²SCAN single point in VASP, and its Bader charges in critic2, 4 runs (168 atoms): 583 to 1,279 s each on 16 vCPUs (AMD EPYC, Intel Xeon).", "r²SCAN single points without a core hole and with each, in VASP, from a semilocal warm-up, 4 runs (168 atoms): 1,189 to 2,516 s each on 16 vCPUs (AMD EPYC, Intel Xeon).", "HSE06 single point without a core hole, in VASP, from a semilocal warm-up, 4 runs (168 atoms): 2,536 to 4,164 s each on 16 vCPUs (AMD EPYC, Intel Xeon).", "HSE06 single point with a core hole, in VASP, from a semilocal warm-up, 9 runs (168 atoms): 2,747 to 4,472 s each on 16 vCPUs (AMD EPYC, Intel Xeon).", "PBEsol single points without a core hole and with each, in VASP, from a semilocal warm-up, 4 runs (168 atoms): 1,047 to 3,202 s each on 16 vCPUs (AMD EPYC).", "PBEsol single point without a core hole, in VASP, from a semilocal warm-up (168 atoms): 293 s on 16 vCPUs (AMD EPYC)."]}